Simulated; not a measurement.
{"series": "Ions by the loss of X from S(OiPr)X, in the gas", "what_changes": "the ligand X", "about": "These values are gathered from the members' own records, and the series may have further members that aren't given here. A pair of members is compared in the methods that have both. The methods disagree on it if two put it in opposite orders, each by more than any stated margin, and it's otherwise too close to tell if one is within that margin. Signs are counted likewise. A percentage is null where the mean size is within the margin. Agreement between methods doesn't show that they're right.", "quantities": [{"quantity": "the threshold at 0 K of dissociative attachment, with the electron on what is lost, in eV", "methods_and_checks": ["A threshold is the least energy that an electron has to bring for the parts at rest, with no barrier or resonance calculated, and a negative one means that the step gives out energy. Single points in PySCF, in a triple-zeta basis with diffuse functions (quadruple zeta for CCSD(T)), on ωB97X-D3(BJ) structures, with a shared spin–orbit shift and, unless the value is vertical, zero-point energy. A member may never have been made. Each ion has the lowest form that any start reached. Other isomers weren't searched for, and may lie lower. Thresholds of attachment aren't checked against measurements."], "members": [{"member": "e⁻ + SH(OiPr) → S(OiPr) + H⁻ (X = H)", "ωB97M-V": 2.45, "PBE0-D3(BJ)": 2.52, "r²SCAN-D4": 2.42, "B2GP-PLYP-D3(BJ)": 2.59, "CCSD(T)": 2.51}, {"member": "e⁻ + S(OH)(OiPr) → S(OiPr) + OH⁻ (X = OH, hydroxo)", "ωB97M-V": 1.41, "PBE0-D3(BJ)": 1.43, "r²SCAN-D4": 1.36, "B2GP-PLYP-D3(BJ)": 1.24, "CCSD(T)": 1.3}, {"member": "e⁻ + S(OiPr)2 → S(OiPr) + OiPr⁻ (X = OiPr, isopropoxo)", "ωB97M-V": 1.05, "PBE0-D3(BJ)": 1.0, "r²SCAN-D4": 0.89, "B2GP-PLYP-D3(BJ)": 0.94, "CCSD(T)": 1.01}], "agreement": {"margin": 0.05, "all methods": {"on_each_member's_sign": {"agree": 3, "disagree": 0}, "on_each_pair's_order": {"agree": 3, "disagree": 0}}, "PBE0-D3(BJ) against ωB97M-V": {"on_each_member's_sign": {"agree": 3, "disagree": 0}, "on_each_pair's_order": {"agree": 3, "disagree": 0}, "mean_difference": 0.0133, "mean_absolute_difference_as_percent_of_the_mean_size": 2.9, "mean_absolute_difference_in_changes_between_members_as_percent_of_their_mean_size": 8.6}, "r²SCAN-D4 against ωB97M-V": {"on_each_member's_sign": {"agree": 3, "disagree": 0}, "on_each_pair's_order": {"agree": 3, "disagree": 0}, "mean_difference": -0.08, "mean_absolute_difference_as_percent_of_the_mean_size": 4.9, "mean_absolute_difference_in_changes_between_members_as_percent_of_their_mean_size": 9.3}, "B2GP-PLYP-D3(BJ) against ωB97M-V": {"on_each_member's_sign": {"agree": 3, "disagree": 0}, "on_each_pair's_order": {"agree": 3, "disagree": 0}, "mean_difference": -0.0467, "mean_absolute_difference_as_percent_of_the_mean_size": 8.6, "mean_absolute_difference_in_changes_between_members_as_percent_of_their_mean_size": 22.1}, "CCSD(T) against ωB97M-V": {"on_each_member's_sign": {"agree": 3, "disagree": 0}, "on_each_pair's_order": {"agree": 3, "disagree": 0}, "mean_difference": -0.03, "mean_absolute_difference_as_percent_of_the_mean_size": 4.3, "mean_absolute_difference_in_changes_between_members_as_percent_of_their_mean_size": 12.1}}}, {"quantity": "the threshold at 0 K of dissociative ionisation, in eV", "methods_and_checks": ["A threshold is the least energy that an electron has to bring for the parts at rest, with no barrier or resonance calculated, and a negative one means that the step gives out energy. Single points in PySCF, in a triple-zeta basis with diffuse functions (quadruple zeta for CCSD(T)), on ωB97X-D3(BJ) structures, with a shared spin–orbit shift and, unless the value is vertical, zero-point energy. A member may never have been made. Each ion has the lowest form that any start reached. Other isomers weren't searched for, and may lie lower. The check that follows covers only the members that are marked as within it. On 16 measured thresholds of dissociative ionisation (of halomethanes, three hydrides and three carbonyls), ωB97M-V is off by a mean of 0.25 eV (2.1%), which passes the limit of 3% that was set beforehand, as do its trends."], "members": [{"member": "e⁻ + SH(OiPr) → S(OiPr)⁺ + H + 2 e⁻ (X = H)", "ωB97M-V": 11.65, "PBE0-D3(BJ)": 11.47, "r²SCAN-D4": 11.35, "B2GP-PLYP-D3(BJ)": 11.43, "CCSD(T)": 11.71}, {"member": "e⁻ + S(OH)(OiPr) → S(OiPr)⁺ + OH + 2 e⁻ (X = OH, hydroxo)", "ωB97M-V": 11.55, "PBE0-D3(BJ)": 11.38, "r²SCAN-D4": 11.22, "B2GP-PLYP-D3(BJ)": 11.31, "CCSD(T)": 11.56}, {"member": "e⁻ + S(OiPr)2 → S(OiPr)⁺ + OiPr + 2 e⁻ (X = OiPr, isopropoxo)", "ωB97M-V": 11.21, "PBE0-D3(BJ)": 10.99, "r²SCAN-D4": 10.81, "B2GP-PLYP-D3(BJ)": 11.05, "CCSD(T)": 11.32}], "agreement": {"margin": 0.05, "all methods": {"on_each_member's_sign": {"agree": 3, "disagree": 0}, "on_each_pair's_order": {"agree": 3, "disagree": 0}}, "PBE0-D3(BJ) against ωB97M-V": {"on_each_member's_sign": {"agree": 3, "disagree": 0}, "on_each_pair's_order": {"agree": 3, "disagree": 0}, "mean_difference": -0.19, "mean_absolute_difference_as_percent_of_the_mean_size": 1.7, "mean_absolute_difference_in_changes_between_members_as_percent_of_their_mean_size": 11.4}, "r²SCAN-D4 against ωB97M-V": {"on_each_member's_sign": {"agree": 3, "disagree": 0}, "on_each_pair's_order": {"agree": 3, "disagree": 0}, "mean_difference": -0.343, "mean_absolute_difference_as_percent_of_the_mean_size": 3.0, "mean_absolute_difference_in_changes_between_members_as_percent_of_their_mean_size": 22.7}, "B2GP-PLYP-D3(BJ) against ωB97M-V": {"on_each_member's_sign": {"agree": 3, "disagree": 0}, "on_each_pair's_order": {"agree": 3, "disagree": 0}, "mean_difference": -0.207, "mean_absolute_difference_as_percent_of_the_mean_size": 1.8, "mean_absolute_difference_in_changes_between_members_as_percent_of_their_mean_size": 18.2}, "CCSD(T) against ωB97M-V": {"on_each_member's_sign": {"agree": 3, "disagree": 0}, "on_each_pair's_order": {"agree": 3, "disagree": 0}, "mean_difference": 0.06, "mean_absolute_difference_as_percent_of_the_mean_size": 0.5, "mean_absolute_difference_in_changes_between_members_as_percent_of_their_mean_size": 22.7}}}, {"quantity": "the threshold at 0 K of dissociative attachment, with the electron on what remains, in eV", "methods_and_checks": ["A threshold is the least energy that an electron has to bring for the parts at rest, with no barrier or resonance calculated, and a negative one means that the step gives out energy. Single points in PySCF, in a triple-zeta basis with diffuse functions (quadruple zeta for CCSD(T)), on ωB97X-D3(BJ) structures, with a shared spin–orbit shift and, unless the value is vertical, zero-point energy. A member may never have been made. Each ion has the lowest form that any start reached. Other isomers weren't searched for, and may lie lower. Thresholds of attachment aren't checked against measurements."], "members": [{"member": "e⁻ + SH(OiPr) → S(OiPr)⁻ + H (X = H)", "ωB97M-V": 1.57, "PBE0-D3(BJ)": 1.58, "r²SCAN-D4": 1.58, "B2GP-PLYP-D3(BJ)": 1.54, "CCSD(T)": 1.56}, {"member": "e⁻ + S(OH)(OiPr) → S(OiPr)⁻ + OH (X = OH, hydroxo)", "ωB97M-V": 1.48, "PBE0-D3(BJ)": 1.48, "r²SCAN-D4": 1.45, "B2GP-PLYP-D3(BJ)": 1.41, "CCSD(T)": 1.41}, {"member": "e⁻ + S(OiPr)2 → S(OiPr)⁻ + OiPr (X = OiPr, isopropoxo)", "ωB97M-V": 1.14, "PBE0-D3(BJ)": 1.1, "r²SCAN-D4": 1.03, "B2GP-PLYP-D3(BJ)": 1.16, "CCSD(T)": 1.17}], "agreement": {"margin": 0.05, "all methods": {"on_each_member's_sign": {"agree": 3, "disagree": 0}, "on_each_pair's_order": {"agree": 3, "disagree": 0}}, "PBE0-D3(BJ) against ωB97M-V": {"on_each_member's_sign": {"agree": 3, "disagree": 0}, "on_each_pair's_order": {"agree": 3, "disagree": 0}, "mean_difference": -0.01, "mean_absolute_difference_as_percent_of_the_mean_size": 1.2, "mean_absolute_difference_in_changes_between_members_as_percent_of_their_mean_size": 11.6}, "r²SCAN-D4 against ωB97M-V": {"on_each_member's_sign": {"agree": 3, "disagree": 0}, "on_each_pair's_order": {"agree": 3, "disagree": 0}, "mean_difference": -0.0433, "mean_absolute_difference_as_percent_of_the_mean_size": 3.6, "mean_absolute_difference_in_changes_between_members_as_percent_of_their_mean_size": 27.9}, "B2GP-PLYP-D3(BJ) against ωB97M-V": {"on_each_member's_sign": {"agree": 3, "disagree": 0}, "on_each_pair's_order": {"agree": 3, "disagree": 0}, "mean_difference": -0.0267, "mean_absolute_difference_as_percent_of_the_mean_size": 2.9, "mean_absolute_difference_in_changes_between_members_as_percent_of_their_mean_size": 20.9}, "CCSD(T) against ωB97M-V": {"on_each_member's_sign": {"agree": 3, "disagree": 0}, "on_each_pair's_order": {"agree": 3, "disagree": 0}, "mean_difference": -0.0167, "mean_absolute_difference_as_percent_of_the_mean_size": 2.6, "mean_absolute_difference_in_changes_between_members_as_percent_of_their_mean_size": 23.3}}}]}